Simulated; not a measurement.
{"formula": "Cs2K3CuSb2", "space_group": "R-3m", "property": "spin–orbit splittings at the band edges", "method": {"name": "r²SCAN with spin–orbit coupling", "program": "dft", "known_error": "In our tests on 11 semiconductors with no atom heavier than tellurium, r²SCAN's split-off energies were typically 5% under the measured ones (in Carrier and Wei, arXiv:cond-mat/0403409), while its gaps are usually too narrow, and its spin splittings have had only one test against measurement (Sakano et al., arXiv:1205.3005)."}, "notes": ["The bands, and so the gap, were made self-consistent with spin–orbit coupling, with no atom moved.", "The crystal has an inversion, which with time reversal keeps every level twofold, so no band's spins are split.", "Coordinates of k are in the reciprocal axes of the conventional cell.", "The remaining notes are on the crystal's structure and ground state.", "The gap in r²SCAN+rVV10 is typically 20 to 30% too narrow, by our tests.", "With spin–orbit coupling a gap in r²SCAN+rVV10 is usually too narrow, so it needn't be nearer the real one than the gap without."], "structure": {"cell": {"a": 6.11, "c": 27.984}, "sites": [["Cs", "6c", 0, 0, 0.1418], ["K", "3a", 0, 0, 0], ["K", "6c", 0, 0, 0.2858], ["Cu", "3b", 0, 0, 0.5], ["Sb", "6c", 0, 0, 0.4107]], "relaxed_in": "r²SCAN+rVV10", "starting_structure": "a calculated one from the Open Quantum Materials Database"}, "values": {"r²SCAN_gap_without_the_coupling_eV": 1.56, "r²SCAN_gap_with_the_coupling_eV": 1.44, "valence_top_at": "zone-boundary point k = (0, 0, 1.5)", "conduction_bottom_at": "Γ", "valence_spin_splitting_meV": 0, "valence_spin_splitting_coefficient_α_eV_Å": 0, "conduction_spin_splitting_meV": 0, "conduction_spin_splitting_coefficient_α_eV_Å": 0}, "ground_state": {"method": "r²SCAN+rVV10", "program": "dft", "energy_above_hull_meV_per_atom": 24, "magnetic_order": "none"}, "notes_on_the_results": {"notes": ["Without the coupling, neither edge is a threefold level that lies clear of the other bands, so no split-off energy is given."]}, "run_times": {"this_property": ["r²SCAN single point, 2 runs (8 atoms): 9 s (32 k-points) and 12 s (196 k-points) on 4 vCPUs (Intel Xeon).", "r²SCAN single point with band energies, 2 runs (8 atoms, 32 k-points): 10 s (bands at 6 k-points) and 14 s (bands at 39 k-points) on 4 vCPUs (Intel Xeon).", "r²SCAN+SOC single point with band energies (8 atoms, 32 k-points, with a search for the band edges over many further k-points): 20 s on 16 vCPUs (Intel Xeon).", "Together these used 8.3 vCPU-minutes."]}}